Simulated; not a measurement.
{"formula": "TiCr", "space_group": "P2_1/m", "property": "Bader charges", "method": {"name": "r²SCAN, with Bader's analysis of the density", "program": "our DFT code", "known_error": "In our tests on over 100 crystals, our DFT code's and VASP's mean charges of an element differed by 0.01 e in the median, and by about 0.3 e at most, in perchlorates, where our DFT code's match a calculation with all the electrons."}, "notes": ["Sites are numbered by element in the order of the structure's list, and are given only where an element's atoms differ by 0.05 e or more.", "A Bader charge is not an oxidation state: in a salt it's usually smaller, and in an alloy it also counts how the atoms share the space.", "Our own script averages the atoms' charges, and gives any maximum of the density on a bond between two like atoms of a non-metal or metalloid to those atoms.", "Electrons between the atoms, as in an electride, count as an atom's unless the density has a maximum there.", "The remaining notes are on the crystal's structure and ground state.", "r²SCAN puts the magnetic metals Cr, Fe and Co too low in energy beside many of their compounds, so one that has been made can seem unstable, most of all where that element is among its competing phases.", "r²SCAN can give a metal moments that are too large, or that the real one lacks, and can choose the wrong order."], "values": {"mean_charges_e": {"Ti": 0.88, "Cr": -0.88}, "charges_of_unlike_sites_e": {"Ti1": 0.92, "Ti2": 0.83, "Cr1": -1.08, "Cr2": -0.67}, "mean_basin_volumes_Å3": {"Ti": 12.1, "Cr": 17.6}}, "structure": {"cell": {"a": 5.17, "b": 4.349, "c": 5.383, "beta": 100.73}, "sites": [["Ti", "2e", 0.1165, 0.25, 0.1828], ["Ti", "2e", 0.6626, 0.25, 0.4456], ["Cr", "2e", 0.1496, 0.25, 0.6969], ["Cr", "2e", 0.6092, 0.25, 0.9364]], "relaxed_in": "r²SCAN", "starting_structure": "a calculated one from the Open Quantum Materials Database"}, "ground_state": {"method": "r²SCAN", "program": "our DFT code", "energy_above_hull_meV_per_atom": 76, "magnetic_order": "antiferromagnetic"}, "run_times": {"this_property": ["Our DFT code, r²SCAN single point with Bader charges (16 atoms, 378 k-points, spin-polarised): 1.7 min on 16 vCPUs (Intel Xeon)."]}}